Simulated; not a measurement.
{"material": "Al0.75Sc0.25N with La on 16.7% of the cation sites, as a (0001) film at -3% biaxial strain", "series": ["Wurtzites with 8 La on cation sites, in a cell of 48 formula units, as a film at -3% strain: the host changes", "Al0.75Sc0.25N with 8 X on cation sites, in a cell of 48 formula units, as a film at -3% strain: the element X changes", "Al0.75Sc0.25N with n La on cation sites, in a cell of 48 formula units, as a film at -3% strain: the number n changes", "Al0.75Sc0.25N with 8 La on cation sites, in a cell of 48 formula units, as a film: the strain changes"], "method": "Plane-wave PAW DFT in our DFT code, with static nuclei, in a neutral periodic cell of 48 formula units, Al28Sc12La8N48. Structures were searched with the learned potential PET-MAD, which also proposed the steps, and relaxed on r²SCAN+rVV10's forces at the k-point (¼, ¼, ¼). Values in r²SCAN, PBEsol and LDA are each relaxed again in that functional, on its own lattice, and HSE06's are single points on the r²SCAN+rVV10 structures. Energies, gaps and charges are taken on four k-points that include Γ, after a search for lower electronic states, which also tries spin in the main method, and in the others if the gap is narrow. A gap is between the last filled and the first empty level there, a defect's included. The smooth cutoff is centred at 570 eV, or 510 eV in HSE06. The film is a bulk cell with no surfaces, whose plane is held at this strain from the same composition's stress-free wurtzite phase (positive is tensile). Its height is free. The cations are in one fixed quasi-random arrangement. Coordinations are Hoppe's effective ones, with their weighted bond lengths. The layered structure is the wurtzite's own cell, relaxed with each column's mean buckling held at zero, so it needn't be a minimum. Two cells' levels are lined up by the mean electrostatic potential at their N atoms. There is no vibrational, surface or interface energy.", "known_errors": ["The checks against measurements give mean differences, for r²SCAN+rVV10 unless another method is named. Our marks were set beforehand. A value's is in brackets, and changes between compositions or stresses have to be within 50% of their size, with 80% going the right way.", "The lattice constant a, against AlScN and GaScN films: 0.8% off on 13 values (mark 1%); the changes are 31% off; 9 of 9 go the right way. This met our marks.", "The ratio c/a, against AlScN, AlBN, GaScN and ZnMgO films: 0.9% off on 20 values (mark 1.5%); the changes are 33% off; 12 of 12 go the right way. This met our marks.", "The HSE06 gap, against AlScN, AlBN, AlYN and ZnMgO films: 12% off on 13 values (mark 10%); the changes are 39% off; 7 of 8 go the right way. This missed our marks.", "The dopant's share past which rock salt is lower than wurtzite, against where it first appears in films: 33% off on 4 values (mark 25%). This missed our marks. It's 49% against 35 to 40% in AlScN, 37% against 58% in ZnMgO, and 19% against 30% in AlCrN.", "Other dopants weren't checked, nor the effects of vacancies or strain.", "VASP's r²SCAN+rVV10 differs by 1% on 7 energies (of 339 meV per formula unit on average).", "In undoped crystals, on 33 energies (of 350 meV per formula unit on average), the differences from the RPA are 3% for r²SCAN+rVV10, 5% for r²SCAN, 9% for PBEsol, 6% for LDA and 4% for HSE06.", "A doped cell's stress-free phases are searched twice, the second time harder. So a lower form may remain.", "Another quasi-random arrangement of the dopants changed 36 energies between phases by 5% on average, and 27 meV per formula unit at most."], "changes": {"from": "Al0.75Sc0.25N with La on 16.7% of the cation sites, as a (0001) film at 0% biaxial strain", "the wurtzite phase's gap, in eV": {"r²SCAN+rVV10": 0.02, "r²SCAN": 0.01, "PBEsol": 0.01, "LDA": 0.01, "HSE06": 0.02, "methods_agree_on_the_sign": "too close to tell"}, "the wurtzite phase's last filled and first empty levels, in eV": {"HSE06": [-0.01, 0.01]}}, "phases": {"wurtzite": {"search": "PET-MAD relaxed 17 starts, of which 17 kept this phase, and r²SCAN+rVV10 refined 1.", "r²SCAN+rVV10": {"a_A": 3.263, "c_A": 5.363, "c_over_a": 1.644, "mean_u": 0.3798, "least_and_most_buckling_of_a_column_A": [0.29, 0.85], "volume_per_cation_site_A3": 24.72, "by_element": {"Al": {"coordination": 3.9, "bond_A": 1.904, "bader_charge_e": 2.48}, "La": {"coordination": 4.0, "bond_A": 2.329, "bader_charge_e": 1.78}, "Sc": {"coordination": 4.0, "bond_A": 2.088, "bader_charge_e": 1.86}, "N": {"coordination": 3.3, "bond_A": 1.951, "bader_charge_e": -2.21}}, "mean_stress_in_the_plane_GPa": -7.4}, "r²SCAN": {"a_A": 3.269, "c_A": 5.374}, "PBEsol": {"a_A": 3.266, "c_A": 5.349}, "LDA": {"a_A": 3.24, "c_A": 5.303}, "gap_eV": {"r²SCAN+rVV10": 2.52, "r²SCAN": 2.55, "PBEsol": 2.09, "LDA": 2.12, "HSE06": 3.3}}, "layered hexagonal (held flat)": {"not_found": "In r²SCAN+rVV10 it distorted past our own limit of 0.40 Å rms. It ended 0.40 Å rms from that lattice's sites. That end lies at +388.4 meV per formula unit from the wurtzite phase."}}, "r²SCAN+rVV10_structure_of_the_wurtzite_phase": {"cell_A": [[9.788, 0.0, 0.0], [0.0, 11.303, 0.0], [0.0, 0.0, 10.725]], "fractional_positions": {"Al": "0.0064 0.9997 0.0030; 0.1662 0.2393 0.0222; 0.9981 0.1588 0.2451; 0.1679 0.4154 0.2197; 0.9949 0.0045 0.4926; 0.9991 0.1466 0.7488; 0.0056 0.4915 0.0175; 0.1675 0.9297 0.2511; 0.0022 0.5144 0.5082; 0.1519 0.7643 0.5182; 0.9992 0.6739 0.7575; 0.1598 0.9201 0.7482; 0.3479 0.1653 0.2503; 0.4989 0.4081 0.2616; 0.5159 0.2510 0.4861; 0.3423 0.4993 0.0172; 0.4952 0.7528 0.0120; 0.5039 0.9272 0.2468; 0.4818 0.7517 0.4893; 0.4922 0.9157 0.7557; 0.8551 0.2385 0.9988; 0.6708 0.1723 0.2375; 0.8374 0.2462 0.4947; 0.6746 0.1562 0.7552; 0.8411 0.7565 0.0160; 0.8351 0.9335 0.2419; 0.6492 0.4951 0.4823; 0.8463 0.9186 0.7725", "La": "0.1760 0.2621 0.4797; 0.1644 0.4134 0.7878; 0.0205 0.6714 0.2620; 0.6616 0.0217 0.5099; 0.8260 0.4023 0.7281; 0.6804 0.4744 0.0118; 0.7993 0.7568 0.5110; 0.6515 0.6724 0.7791", "Sc": "0.1694 0.7503 0.9824; 0.3244 0.9896 0.0087; 0.4934 0.2498 0.9949; 0.3343 0.9863 0.4877; 0.3349 0.1546 0.7502; 0.4877 0.4070 0.7172; 0.3404 0.6857 0.2488; 0.3258 0.5184 0.4726; 0.3334 0.6719 0.7336; 0.6691 0.9982 0.9816; 0.8410 0.3946 0.2735; 0.6601 0.6728 0.2296", "N": "0.0078 0.0035 0.1826; 0.1714 0.2401 0.2065; 0.9812 0.1605 0.4222; 0.1435 0.4532 0.4037; 0.9971 0.9920 0.6830; 0.1542 0.2268 0.6974; 0.0094 0.1576 0.9395; 0.1775 0.4109 0.0112; 0.9929 0.4829 0.1860; 0.1908 0.7850 0.1669; 0.0023 0.6746 0.4756; 0.1461 0.9174 0.4332; 0.0048 0.5252 0.6829; 0.1548 0.7608 0.7012; 0.9888 0.6508 0.9487; 0.1533 0.9234 0.9237; 0.3352 0.0064 0.2070; 0.5021 0.2532 0.1897; 0.3753 0.1556 0.4264; 0.4924 0.4050 0.4381; 0.3299 0.9858 0.6911; 0.5227 0.2259 0.6676; 0.3195 0.1632 0.9484; 0.4670 0.4144 0.9154; 0.3474 0.4989 0.1987; 0.4966 0.7761 0.1806; 0.3083 0.6984 0.4469; 0.5024 0.8995 0.4183; 0.3249 0.5048 0.6618; 0.4925 0.7755 0.6630; 0.3520 0.6547 0.9421; 0.4894 0.8988 0.9309; 0.6634 0.0105 0.1908; 0.8400 0.2316 0.1745; 0.6800 0.2054 0.4100; 0.8396 0.4193 0.4732; 0.6687 0.9898 0.7457; 0.8341 0.2016 0.6667; 0.6837 0.1848 0.9292; 0.8850 0.3923 0.9414; 0.6658 0.4811 0.2235; 0.8314 0.7751 0.1923; 0.6120 0.6479 0.4229; 0.8459 0.9350 0.4164; 0.6416 0.5060 0.6576; 0.8475 0.7630 0.7280; 0.6695 0.6800 0.0017; 0.8529 0.9138 0.9507"}}, "run_times": ["one phase's search with PET-MAD, and its r²SCAN+rVV10 relaxations in our DFT code, 2 runs (96 atoms): 244 to 362 s each on 4 vCPUs (AMD EPYC).", "one phase's r²SCAN+rVV10 relaxations in our DFT code as a clamped film, with starts and steps from PET-MAD (96 atoms): 164 s on 8 vCPUs (Intel Xeon).", "one route's r²SCAN+rVV10 relaxations and elastic bands in our DFT code, with starts and steps from PET-MAD (96 atoms): 2,686 s on 8 vCPUs (Intel Xeon).", "r²SCAN+rVV10 single points in our DFT code, with a search for lower electronic states and Bader charges (96 atoms): 989 s on 8 vCPUs (Intel Xeon).", "the phases, bands and saddle relaxed again in r²SCAN, in our DFT code, with steps from PET-MAD (96 atoms): 2,322 s on 8 vCPUs (Intel Xeon).", "r²SCAN single points in our DFT code, with a search for lower electronic states (96 atoms): 494 s on 8 vCPUs (Intel Xeon).", "the phases, bands and saddle relaxed again in PBEsol, in our DFT code, with steps from PET-MAD (96 atoms): 1,299 s on 8 vCPUs (Intel Xeon).", "PBEsol single points in our DFT code, with a search for lower electronic states (96 atoms): 71 s on 8 vCPUs (Intel Xeon).", "the phases, bands and saddle relaxed again in LDA, in our DFT code, with steps from PET-MAD (96 atoms): 2,264 s on 8 vCPUs (Intel Xeon).", "LDA single points in our DFT code, with a search for lower electronic states (96 atoms): 106 s on 8 vCPUs (Intel Xeon).", "HSE06 single points in our DFT code, with a search for lower electronic states (96 atoms): 2,336 s on 16 vCPUs (Intel Xeon)."]}